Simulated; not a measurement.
{"formula": "Ba2ThMg2Bi4", "space_group": "C2/m", "property": "refractive index and optical absorption", "method": {"name": "r²SCAN+rVV10 by independent particles, moved to HSE06's gap, without excitons, local fields, phonons or spin–orbit coupling", "program": "dft", "known_error": "In our test on PbTe, whose gap spin–orbit coupling nearly closes, this method falsely made it a solar cell of 28% efficiency."}, "notes": ["If p, d or f levels of Bi form a band edge, spin–orbit coupling mixes them, which can brighten a weak or forbidden transition, though not one that parity forbids, and can shrink the spread between polarisations.", "Coordinates of k are in the reciprocal axes of the conventional cell.", "The remaining notes are on the crystal's structure and ground state.", "The ground state's two gaps alone don't show whether spin–orbit coupling has inverted the bands.", "Without spin–orbit coupling, the gap in r²SCAN+rVV10 of a compound of Pb, Bi or Po can be far wider than the real one, as it is in PbTe and Bi₂Te₃.", "With spin–orbit coupling a gap in r²SCAN+rVV10 is usually too narrow, unless the bands are inverted, so it needn't be nearer the real one than the gap without."], "caution": "Some of these results are doubtful; see the notes after them.", "values": {"refractive_index_at_long_wavelengths": 3.88, "electronic_permittivity": 15.1, "refractive_index_at_589_nm": 4.35, "refractive_index_at_589_nm_by_polarisation": {"at 15° from c": 4.01, "along b": 4.5, "at 35° from a": 4.56}, "birefringence_at_long_wavelengths": 0.441, "birefringence_at_589_nm": 0.553, "abbe_number": null, "onset_of_direct_absorption_at_1_per_μm_eV": 0.45, "onset_above_band_gap_eV": 0.23, "onset_of_direct_absorption_at_10_per_μm_eV": 1.43, "direct_absorption_at_589_nm_per_μm": 33, "efficiency_of_an_ideal_solar_cell_0.5_μm_thick_by_direct_absorption_percent": 1.8}, "structure": {"cell": {"a": 17.03, "b": 4.68, "c": 8.415, "beta": 109.92}, "sites": [["Ba", "4i", 0.1303, 0, 0.5684], ["Th", "2a", 0, 0, 0], ["Mg", "4i", 0.3225, 0, 0.0098], ["Bi", "4i", 0.2054, 0, 0.2091], ["Bi", "4i", 0.4886, 0, 0.2577]], "relaxed_in": "r²SCAN+rVV10", "starting_structure": "a calculated one from the Alexandria database"}, "ground_state": {"method": "r²SCAN+rVV10", "program": "dft", "energy_above_hull_meV_per_atom": 13, "magnetic_order": "none"}, "notes_on_the_results": {"notes": ["Spin–orbit coupling takes much of HSE06's gap, so this spectrum, which lacks it, may be far from the real one.", "The least direct gap is 0.39 eV, as in HSE06. The band gap in HSE06 is 0.22 eV, and without phonons nothing is absorbed between the two.", "The transition across r²SCAN+rVV10's least direct gap, at the zone-boundary point k = (1, 0, 0), is weak: its Kane energy 2|p|²/m is 0.62 eV, as a mean over polarisations. The first transition at that point whose mean Kane energy is 1 eV or more lies 0.74 eV higher.", "Some polarisation reaches 1 per μm at 0.41 eV, and at 0.99 eV all of them do, a spread of 0.59 eV. The first polarisation lies at 15° from c and the last nearly perpendicular to the bc plane, 69° apart.", "Up to 7 eV, the mean ε₂, smoothed by 0.1 eV, has a peak of 18 at 2.5 eV.", "Light of 589 nm lies above the direct gap, so the index there is the real part of a complex one, which we haven't tested and which can change fast with the wavelength. The mean index doesn't rise from 656 nm to 486, where it is 4.51 and 3.80, so it has no Abbe number.", "Sunlight (AM1.5G) offers 69.0 mA/cm² above the band gap of 0.22 eV, of which a film 500 nm thick on a mirror, with no reflection at its front, absorbs 65.1 by direct transitions. With only the radiative loss of a perfect absorber with that gap, a film's efficiency would be 1.8%.", "Spin–orbit coupling, which is left out, leaves little or no band gap, and may move the onsets too. A solar cell's efficiency could be far from this one.", "The onsets share the error of HSE06's gap. In our tests on 27 semiconductors to which it gave under 1 eV, HSE06 missed the measured gap by 0.2 eV on average."]}, "run_times": {"this_property": ["HSE06 single point with band energies, 2 runs (9 atoms, 72 k-points): 19 s (bands at 4 k-points) and 38 s (bands at 5 k-points) on 16 vCPUs.", "r²SCAN+rVV10 single point with independent-particle optics (9 atoms, 120 k-points, 60-point k-mesh for the optics, 133 bands, k·p interpolation between the k-points): 2.5 min on 4 vCPUs (Intel Xeon).", "r²SCAN+rVV10 single point with independent-particle optics (9 atoms, 120 k-points, 1 k-point for the optics, 35 empty bands): 74 s on 4 vCPUs (Intel Xeon).", "Together these used 30 vCPU-minutes."]}}